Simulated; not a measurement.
{"formula": "La5RhAg4", "space_group": "P4/mmm", "property": "relaxed structure and formation energy", "method": {"name": "r²SCAN", "program": "dft", "known_error": "On alloys and other crystals with few anions or none in our tests, it missed measured formation enthalpies by 0.05 eV per atom and volumes by 1.5% on average. Its competing phases and elements may have used any of our builds. Put on one zero, their energies agreed within 0.13 meV per atom in nine of ten, but about one magnetic run in fifty ended in another state."}, "notes": ["A learned potential took the relaxation's first steps, and DFT finished it. No distortion of lower symmetry was looked for, except any that an order of spins or orbitals brings, so the crystal may be unstable against one.", "The hull is built from a list of measured and predicted phases of these elements, in the same method. Most of those were relaxed by a learned potential and then loosely by DFT, which in a few left the potential's cell as it was.", "In our tests the cohesive energies of 22 transition metals missed by 0.4 eV per atom on average, and a compound carries its elements' errors in proportion.", "The states at the Fermi level are averaged over about 0.1 eV.", "A label such as La1 counts that element's sites, in the structure's order.", "The formation energy is relative to double hcp La, fcc Rh and fcc Ag.", "Our list of phases has no other structure of this formula, so none was compared."], "values": {"formation_energy_eV_per_atom": -0.346, "energy_above_hull_meV_per_atom": 41, "cohesive_energy_eV_per_atom": 4.0, "band_gap_eV": 0.0, "states_at_fermi_level_per_eV_per_atom": 0.86, "unenhanced_sommerfeld_coefficient_mJ_per_K2_per_mol_of_atoms": 2.03, "density_g_per_cm3": 7.65, "volume_Å3_per_atom": 26.69, "magnetic_order": "none", "dimensions_of_bonding": 3, "is_polar": false, "nearest_neighbours_Å": {"La–Rh": 3.12, "La–Ag": 3.27}, "neighbours": {"La1": "8 Ag at 3.29 Å and 6 La (4 at 3.72 and 2 at 3.94 Å)", "La2": "8 Ag (4 at 3.27 and 4 at 3.29 Å) and 6 La (4 at 3.72, 1 at 3.94 and 1 at 4.01 Å)", "La3": "4 Rh at 3.12 Å, 6 La (1 at 3.34, 4 at 3.72 and 1 at 4.01 Å) and 4 Ag at 3.34 Å", "Rh": "8 La at 3.12 Å, 4 Rh at 3.72 Å and 2 Ag at 3.73 Å", "Ag1": "8 La at 3.29 Å and 4 Ag at 3.72 Å", "Ag2": "8 La (4 at 3.27 and 4 at 3.34 Å), 4 Ag at 3.72 Å and 1 Rh at 3.73 Å"}, "lowest_mixture_of_other_formulas": [{"formula": "LaAg", "space_group": "Pnma", "share_of_atoms": 0.6, "formation_energy_eV_per_atom": -0.268, "structure_is_by_analogy": true}, {"formula": "La2RhAg", "space_group": "P2_1/m", "share_of_atoms": 0.4, "formation_energy_eV_per_atom": -0.565, "structure_is_by_analogy": true}], "energy_above_that_mixture_meV_per_atom": 41}, "structure": {"cell": {"a": 3.725, "c": 19.232}, "sites": [["La", "1a", 0, 0, 0], ["La", "2g", 0, 0, 0.2049], ["La", "2g", 0, 0, 0.4132], ["Rh", "1d", 0.5, 0.5, 0.5], ["Ag", "2h", 0.5, 0.5, 0.1028], ["Ag", "2h", 0.5, 0.5, 0.3061]], "relaxed_in": "r²SCAN", "before_relaxation": {"source": "a calculated one from the Alexandria database", "space_group": "P4/mmm", "cell": {"a": 3.74, "c": 19.235}, "sites": [["La", "1a", 0, 0, 0], ["La", "2g", 0, 0, 0.206], ["La", "2g", 0, 0, 0.4138], ["Rh", "1d", 0.5, 0.5, 0.5], ["Ag", "2h", 0.5, 0.5, 0.1032], ["Ag", "2h", 0.5, 0.5, 0.3061]]}}, "notes_on_the_results": {"notes": ["No lower state came from starting with parallel or opposed spins."]}, "run_times": {"relaxation_and_ground_state": ["The learned potential PET-MAD, first guess at the structure, which DFT may not use (10 atoms): 17 s on 4 vCPUs (AMD EPYC).", "r²SCAN single point, 9 runs (10 atoms): from 10 s (128 k-points, light settings) to 50 s (128 k-points, spin-polarised, light settings) on 4 vCPUs (AMD EPYC), summing to 4.1 min.", "r²SCAN single point, 4 runs (20 atoms, spin-polarised, light settings): from 13 s (81 k-points) to 24 s (64 k-points) on 16 vCPUs (AMD EPYC), summing to 74 s.", "r²SCAN relaxation (10 atoms, 144 k-points, 5 steps): 9 s on 16 vCPUs (AMD EPYC).", "r²SCAN single point with band energies (10 atoms, 162 k-points, bands at 100 k-points): 13 s on 16 vCPUs (AMD EPYC).", "Together these used 43 vCPU-minutes."]}}